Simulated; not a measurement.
{"formula": "Sr2InSbO6", "space_group": "Fm-3m", "property": "band gap", "method": {"name": "HSE06, without phonons or spin–orbit coupling, but for the values that name the coupling", "program": "dft", "known_error": "In our tests on 31 oxides and halides of Zn, Cd, Ga, In, Ge, Sn or Sb, HSE06's gap was nearly always narrower than the measured one, by 0.55 eV on average."}, "notes": ["The change that spin–orbit coupling makes to the gap is from HSE06 made self-consistent with it."], "caution": "The crystal's structure or ground state is in some doubt; see the notes after the results.", "structure": {"cell": {"a": 8.146}, "sites": [["Sr", "8c", 0.25, 0.25, 0.25], ["In", "4a", 0, 0, 0], ["Sb", "4b", 0.5, 0.5, 0.5], ["O", "24e", 0.259, 0, 0]], "relaxed_in": "r²SCAN", "starting_structure": "a calculated one from the Materials Project"}, "values": {"band_gap_eV": 3.2, "gap_type": "direct", "valence_top_at": "Γ", "conduction_bottom_at": "Γ", "least_direct_gap_eV": 3.2, "band_gap_with_spin_orbit_eV": 3.2, "least_direct_gap_with_spin_orbit_eV": 3.2}, "measured": ["Measured on Sr2InSbO6 (P21/c): band gap 4.2 eV (powder, diffuse reflectance).", "Measured on InO6SbSr2 (P21/c): optical gap 4.0 eV (roughly, leaving aside a weak absorption at lower energies, at room temperature, by diffuse reflectance, on a powder)."], "ground_state": {"method": "r²SCAN", "program": "dft", "energy_above_hull_meV_per_atom": 40, "band_gap_eV": 2.24, "band_gap_with_spin_orbit_eV": 2.24, "magnetic_order": "none"}, "notes_on_the_results": {"notes": ["The remaining notes are on the crystal's structure and ground state.", "The crystal lies 40 meV per atom above another structure of this formula, one from the Materials Project in space group P2_1/c."]}, "run_times": {"this_property": ["HSE06 single point, 2 runs (10 atoms): 5 s (3×3×3 k-mesh) and 8 s (4×4×4 k-mesh) on 16 vCPUs (AMD EPYC).", "HSE06+SOC single point (10 atoms, 3×3×3 k-mesh): 15 s on 16 vCPUs (AMD EPYC).", "Together these used 7.5 vCPU-minutes."]}}